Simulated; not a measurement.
{"formula": "C15H10CsNO4", "space_group": "P2_1", "property": "refractive index and optical absorption", "method": {"name": "r²SCAN+rVV10 by independent particles, moved to HSE06's gap, without excitons, local fields, phonons or spin–orbit coupling", "program": "dft", "known_error": "In our tests on 54 crystals with direct gaps over 1.2 eV, it missed the refractive index measured below the gap by 3% on average, while Abbe numbers were about a quarter too high, and absorption near the edge was often only half the measured."}, "notes": ["Local fields would lower the index and the absorption most for light polarised perpendicular to its layers. In our tests on four layered semiconductors, that index less the one within the layers was 0.2 to 0.6 too high, so a large birefringence may be half the real one, and a small one many times too small or of the wrong sign.", "The onsets share the error of HSE06's gap. In our tests on 150 semiconductors to which it gave 1 to 4 eV, HSE06 missed the measured gap by 0.3 eV on average, and was up to about 1 eV too narrow in ionic ones.", "Coordinates of k are in the reciprocal axes of the conventional cell.", "The remaining notes are on the crystal's structure and ground state.", "The gap in r²SCAN+rVV10 is typically 20 to 30% too narrow, by our tests."], "caution": "The crystal's structure or ground state is in some doubt; see the notes after the results.", "values": {"refractive_index_at_long_wavelengths": 1.88, "electronic_permittivity": 3.54, "refractive_index_at_589_nm": 1.99, "refractive_index_at_589_nm_by_polarisation": {"along b": 1.62, "at 16° from a": 2.13, "at 12° from c": 2.16}, "birefringence_at_long_wavelengths": 0.43, "birefringence_at_589_nm": 0.541, "abbe_number": 8.9, "onset_of_direct_absorption_at_1_per_μm_eV": 2.96, "onset_above_band_gap_eV": 0.09, "onset_of_direct_absorption_at_10_per_μm_eV": 3.25, "direct_absorption_at_589_nm_per_μm": 0, "efficiency_of_an_ideal_solar_cell_0.5_μm_thick_by_direct_absorption_percent": 4.7}, "structure": {"cell": {"a": 8.489, "b": 6.575, "c": 11.203, "beta": 93.14}, "sites": [["Cs", "2a", 0.137, -0.0385, 0.0851], ["C", "2a", -0.0162, 0.6006, 0.388], ["C", "2a", 0.0172, 0.6098, 0.5119], ["C", "2a", 0.1022, 0.5626, 0.3117], ["C", "2a", 0.1692, 0.5778, 0.559], ["C", "2a", 0.203, 0.5812, 0.6887], ["C", "2a", 0.2476, 0.3832, 0.9175], ["C", "2a", 0.2599, 0.5394, 0.3565], ["C", "2a", 0.2928, 0.5434, 0.4823], ["C", "2a", 0.3853, 0.4933, 0.8589], ["C", "2a", 0.4377, 0.6891, 0.9199], ["C", "2a", 0.4285, 0.0099, 0.548], ["C", "2a", 0.4598, 0.0115, 0.6722], ["C", "2a", 0.3867, 0.5214, 0.2809], ["C", "2a", 0.4497, 0.5221, 0.5286], ["C", "2a", 0.4836, 0.512, 0.6581], ["O", "2a", 0.106, 0.6315, 0.7602], ["O", "2a", 0.2056, 0.4522, 0.0157], ["O", "2a", 0.1945, 0.2264, 0.8657], ["O", "2a", 0.3826, 0.9941, 0.2962], ["N", "2a", 0.3539, 0.5206, 0.7297], ["H", "2a", 0.0751, 0.14, 0.4272], ["H", "2a", 0.1348, 0.1252, 0.6498], ["H", "2a", 0.0747, 0.5507, 0.2163], ["H", "2a", 0.3486, 0.8073, 0.9051], ["H", "2a", 0.309, -0.0033, 0.5098], ["H", "2a", 0.3631, 0.0076, 0.7316], ["H", "2a", 0.4557, 0.6605, 0.0154], ["H", "2a", 0.3592, 0.5193, 0.1851], ["H", "2a", 0.4833, 0.3855, 0.8648], ["H", "2a", 0.5479, 0.7434, 0.8859]], "relaxed_in": "r²SCAN+rVV10", "starting_structure": "a measured one from the Crystallography Open Database"}, "ground_state": {"method": "r²SCAN+rVV10", "program": "dft", "energy_above_hull_meV_per_atom": 161, "magnetic_order": "none"}, "notes_on_the_results": {"notes": ["Every transition is moved up by 0.64 eV, which makes the least direct gap 2.87 eV, as in HSE06. That is also its band gap, to within 0.02 eV.", "The transition across r²SCAN+rVV10's least direct gap, at the zone-boundary point k = (0.5, 0, 0), is forbidden or nearly so: its Kane energy 2|p|²/m is under 0.01 eV. The first transition at that point whose mean Kane energy is 1 eV or more lies 0.51 eV higher.", "Some polarisation reaches 1 per μm at 2.94 eV, and each has done so by 3.12 eV. But they don't all reach it at once until 3.39 eV.", "Up to 10 eV, the mean ε₂, smoothed, has 6 peaks, of which the lowest in energy and the most prominent are 4.9 at 3.4 eV, 3.5 at 5.1 eV, 2.4 at 5.8 eV and 4.3 at 6.6 eV.", "Sunlight (AM1.5G) offers 2.6 mA/cm² above the band gap of 2.86 eV, of which a film 500 nm thick on a mirror, with no reflection at its front, absorbs 2.0. With only the radiative loss of a perfect absorber with that gap, a film's efficiency would be 4.7%.", "The remaining notes are on the crystal's structure and ground state.", "The crystal's relaxation moved far from the starting structure.", "Its volume ends 6% smaller and its cell's a ends 6% shorter than in the measured structure from which it began. The calculation leaves out thermal and zero-point expansion."]}, "run_times": {"this_property": ["HSE06 single point with band energies (62 atoms, 18 k-points, bands at 6 k-points): 72 s on 32 vCPUs (AMD EPYC).", "r²SCAN+rVV10 single point with independent-particle optics, 2 runs (62 atoms, 32 k-points): 45 s (1 k-point for the optics, 81 empty bands) and 8.7 min (151 empty bands) on 16 vCPUs (AMD EPYC).", "Together these used 3.2 vCPU-hours."]}}